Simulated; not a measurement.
{"formula": "CaMnB2O5", "space_group": "P2_1/c", "property": "altermagnetism and spin splitting", "method": {"name": "r²SCAN+U (U = 1.7 eV on Mn)", "program": "dft", "known_error": "Its classing of a given order agreed with a second analysis for all 137 antiferromagnets in our tests, and r²SCAN overstated the largest splitting by 40% in the one metal that we set against photoemission (Yang et al., arXiv:2405.12575)."}, "notes": ["These values belong to the calculated collinear order, which may well not be the real one, and another order would have others.", "A mean splitting is over a k-mesh with points where symmetry allows no splitting, which in our tests made it typically 5% too low, and can hide most of a small one.", "The remaining notes are on the crystal's structure and ground state.", "In our tests on oxides of divalent Mn or Ni, the gap in r²SCAN with a U was mostly too narrow, by up to 1.8 eV.", "r²SCAN+U can choose the wrong magnetic order, or give one to a crystal that really has none."], "caution": "Some of these results are doubtful; see the notes after them.", "structure": {"cell": {"a": 12.429, "b": 11.401, "c": 5.655, "beta": 102.37}, "sites": [["Ca", "4e", 0.0881, 0.1274, 0.1491], ["Ca", "4e", 0.4066, 0.6178, 0.3753], ["Mn", "4e", 0.2372, 0.6284, 0.7493], ["Mn", "4e", 0.2648, 0.129, 0.7538], ["B", "4e", 0.0104, 0.6193, 0.8506], ["B", "4e", 0.1715, 0.6234, 0.1995], ["B", "4e", 0.3296, 0.1145, 0.2907], ["B", "4e", 0.4918, 0.1254, 0.6285], ["O", "4e", 0.0565, 0.6264, 0.1024], ["O", "4e", 0.0658, 0.5752, 0.6889], ["O", "4e", 0.092, 0.1658, 0.724], ["O", "4e", 0.2138, 0.6952, 0.3879], ["O", "4e", 0.2391, 0.5522, 0.1032], ["O", "4e", 0.2677, 0.19, 0.3935], ["O", "4e", 0.2802, 0.0434, 0.1049], ["O", "4e", 0.408, 0.6774, 0.8095], ["O", "4e", 0.438, 0.0874, 0.7997], ["O", "4e", 0.4445, 0.1117, 0.3778]], "relaxed_in": "r²SCAN+U (U = 1.7 eV on Mn)", "starting_structure": "a calculated one from the Materials Project"}, "values": {"is_altermagnet": true, "largest_spin_moment_within_a_sphere_μB": 4.25, "wave_type": "d", "mean_splitting_in_the_top_1_eV_of_filled_states_eV": 0.005, "mean_splitting_in_the_bottom_1_eV_of_empty_states_eV": 0.007, "largest_splitting_in_those_filled_states_eV": 0.023, "is_clearly_below_other_sorts_of_order": false, "best_other_order_less_best_altermagnet_meV_per_magnetic_atom": 0.2}, "ground_state": {"method": "r²SCAN+U", "program": "dft", "energy_above_hull_meV_per_atom": 0, "magnetic_order": "antiferromagnetic"}, "notes_on_the_results": {"notes": ["In the calculated order, spins are opposed in all of the Mn2–Mn2 pairs at 3.95 Å and in all of the Mn1–Mn1 pairs at 3.96 Å. An element's sites are numbered as they come in the structure. The real crystal's pattern can be another.", "It is an altermagnet, of d-wave type. No translation or inversion takes one spin's atoms to the other's, but a twofold screw rotation does. So the two spins' bands are split, with a sign that changes across two surfaces through Γ. Of the orders that were searched, the best that isn't an altermagnet lies within 0.5 meV per Mn of it, which is too close to rank. That compares the best order of each sort on the structure and k-points of the search's rougher runs, and so leaves out what each gains by relaxing. The two oppose about the same shares of the near pairs of spins, so a list of orders by those shares may show them as one. An order that alternates from cell to cell is no altermagnet. For each of the 7 distinct ways to double the cell, the one that is most like this order was also run, with no atom moved from this order's own relaxed structure. The lowest of those, which alternates across the (100) planes, lies within 0.5 meV per Mn of it, which is too close to rank. The energy that is given for the best other order counts the lowest of the doubled cells too.", "The splittings leave out spin–orbit coupling, and are between each band and the same band of the other spin at its k-point. The largest splitting found in the top 1 eV of the filled states is 0.023 eV, between −0.21 and −0.19 eV from the valence top, at a point near k = (0.21, 0.33, 0.37). Bands are paired in order of energy, which understates a splitting where they cross. Here k is in the reciprocal axes of the conventional cell."]}, "run_times": {"this_property": ["r²SCAN+U single point, 8 runs (spin-polarised): from 1.7 min to 6.6 min (both of those: 144 atoms, 24 k-points) on 16 vCPUs (AMD EPYC), summing to 24 min."]}}